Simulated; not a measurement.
{"formula": "Ca2GaSbO6", "space_group": "P2_1/c", "property": "dielectric response", "method": {"name": "r²SCAN perturbation theory, at 0 K", "program": "dft", "known_error": "In our tests against measurements, in r²SCAN, electronic permittivities of main-group and closed-shell compounds were typically 4% too high (65 crystals), and static ones under 20 were 4% off (85, mostly measured at room temperature)."}, "notes": ["The indices and the reflectance, at normal incidence, hold well below the gap and above the vibrations, and the polarisability is by Clausius and Mossotti's relation. A single permittivity is a mean over directions, and the single index and the reflectance follow from the mean electronic permittivity. The principal indices are listed lowest first, and the birefringence is their spread.", "Tensors have x along a and y in the plane of a and b, and a Born tensor is that of the atom at its site's listed position, with a row for each direction of the field. An element's sites are numbered in the structure's order.", "The listed frequencies are harmonic, at Γ and transverse, with each degenerate set given once. Stability away from Γ wasn't calculated.", "The values leave out spin–orbit coupling.", "The remaining notes are on the crystal's structure and ground state.", "The gap in r²SCAN is typically 20 to 30% too narrow, by our tests."], "values": {"static_permittivity": 15.9, "electronic_permittivity": 3.92, "ionic_permittivity": 12.0, "refractive_index": 1.98, "principal_refractive_indices": [1.975, 1.984, 1.985], "birefringence": 0.01, "reflectance_below_the_gap": 0.108, "electronic_polarisability_Å3_per_formula_unit": 13.5, "static_permittivity_tensor": [[14.9, 0, 0.1], [0, 15.3, 0], [0.1, 0, 17.6]], "electronic_permittivity_tensor": [[3.93, 0, 0.01], [0, 3.94, 0], [0.01, 0, 3.91]], "born_charges_e": [{"site": "Ca", "mean": 2.44, "tensor": [[2.48, 0.11, 0.04], [0.15, 2.44, 0.01], [-0.02, 0.05, 2.4]]}, {"site": "Ga", "mean": 3.65, "tensor": [[3.62, 0.24, -0.35], [-0.21, 3.69, 0.02], [0.29, 0.11, 3.65]]}, {"site": "Sb", "mean": 4.64, "tensor": [[4.63, 0.24, 0.36], [-0.17, 4.65, -0.03], [-0.25, -0.08, 4.63]]}, {"site": "O1", "mean": -2.19, "tensor": [[-2.38, 0.54, -0.01], [0.58, -2.39, -0.02], [-0.02, -0.05, -1.81]]}, {"site": "O2", "mean": -2.19, "tensor": [[-2.31, -0.57, -0.07], [-0.57, -2.48, -0.12], [-0.04, -0.09, -1.8]]}, {"site": "O3", "mean": -2.2, "tensor": [[-1.92, 0.06, 0.03], [0.11, -1.73, 0.03], [0.06, 0.03, -2.94]]}], "infrared_active_frequencies_cm-1": [119, 135, 154, 157, 177, 180, 190, 213, 222, 227, 242, 245, 250, 267, 280, 288, 299, 317, 327, 337, 369, 371, 384, 395, 434, 442, 502, 624, 628, 635, 642, 646, 652], "permittivity_that_each_adds": [0.09, 0.63, 0.27, 0.06, 0.06, 0.03, 1.69, 0.79, 0.59, 0.03, 0.09, 1.47, 1.19, 1.21, 0.03, 0.01, 0.02, 0.01, 0.34, 0.72, 0.43, 0.0, 0.69, 0.78, 0.01, 0.03, 0.06, 0.0, 0.25, 0.0, 0.01, 0.23, 0.18], "other_optical_frequencies_cm-1": [167, 178, 188, 200, 200, 217, 230, 249, 264, 279, 321, 343, 354, 389, 441, 448, 455, 472, 510, 515, 517, 704, 730, 748], "highest_polar_longitudinal_frequency_cm-1": 744}, "structure": {"cell": {"a": 5.403, "b": 5.51, "c": 9.382, "beta": 124.98}, "sites": [["Ca", "4e", 0.2378, 0.0476, 0.7492], ["Ga", "2a", 0, 0, 0], ["Sb", "2d", 0.5, 0, 0.5], ["O", "4e", 0.1601, 0.2058, 0.4551], ["O", "4e", 0.2505, 0.7072, 0.454], ["O", "4e", 0.3372, 0.0256, 0.25]], "relaxed_in": "r²SCAN", "starting_structure": "a calculated one from the Alexandria database"}, "ground_state": {"method": "r²SCAN", "program": "dft", "energy_above_hull_meV_per_atom": 0, "magnetic_order": "none"}, "notes_on_the_results": {"notes": ["Of the 12.0 that the ions add to the mean permittivity, 1.69 comes from the vibration at 190 cm⁻¹ (kinetic energy 59% Ca, 24% O and 12% Sb), 1.47 from that at 245 cm⁻¹ (61% Ga and 32% O) and 1.21 from that at 267 cm⁻¹ (43% Ga, 37% O and 11% Sb). The lowest vibration that adds 0.1 or more is at 135 cm⁻¹ (53% Sb, 26% O and 16% Ca), and adds 0.63. The polar vibrations' mean frequency, weighted by what each adds and taken over inverse squares, is 235 cm⁻¹.", "The lowest optical vibration's kinetic energy is 42% Sb, 26% O and 23% Ca, and the highest one's 100% O.", "The structure's symmetry forbids piezoelectricity."]}, "run_times": {"this_property": ["r²SCAN DFPT Γ-point phonons, permittivity and Born charges with their ground state (20 atoms, 36 k-points, further k-points of its own for the field's response): 61 s on 16 vCPUs (Intel Xeon)."]}}